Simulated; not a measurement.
{"formula": "Cs2MgBr3Cl", "space_group": "Immm", "property": "band gap", "method": {"name": "HSE06, without phonons or spin–orbit coupling, but for the values that name the coupling", "program": "dft"}, "notes": ["Coordinates of k are in the reciprocal axes of the conventional cell."], "values": {"band_gap_eV": 5.34, "gap_type": "indirect", "valence_top_at": "zone-boundary point k = (0, 0.5, 0.5)", "conduction_bottom_at": "Γ", "least_direct_gap_eV": 5.46, "least_direct_gap_at": "Γ", "band_gap_with_spin_orbit_eV": 5.26}, "structure": {"cell": {"a": 5.085, "b": 5.358, "c": 17.598}, "sites": [["Cs", "4i", 0, 0, 0.357], ["Mg", "2a", 0, 0, 0], ["Br", "2d", 0.5, 0, 0.5], ["Br", "4i", 0, 0, 0.1522], ["Cl", "2b", 0, 0.5, 0.5]], "relaxed_in": "r²SCAN+rVV10", "starting_structure": "a calculated one from the Alexandria database"}, "ground_state": {"method": "r²SCAN+rVV10", "program": "dft", "energy_above_hull_meV_per_atom": 11, "band_gap_eV": 4.81, "magnetic_order": "none"}, "notes_on_the_results": {"notes": ["The gap with spin–orbit coupling is HSE06's, less the 0.08 eV that the coupling takes from the gap in r²SCAN on this structure."], "on_the_method": {"known_error": "In our tests on ten ionic halides to which it gave 4 to 6 eV, HSE06 was 1.1 to 2.6 eV narrower than the measured band gap."}}, "run_times": {"this_property": ["HSE06 single point with band energies (7 atoms, 32 k-points, bands at 4 k-points): 20 s on 16 vCPUs (Intel Xeon).", "r²SCAN single point, 2 runs (7 atoms): 7 s (36 k-points) and 12 s (200 k-points) on 4 vCPUs (Intel Xeon).", "r²SCAN single point with band energies, 2 runs (7 atoms, 36 k-points): 6 s (bands at 16 k-points) and 12 s (bands at 62 k-points) on 4 vCPUs (Intel Xeon).", "r²SCAN+SOC single point with band energies (7 atoms, 36 k-points, with a search for the band edges over many further k-points): 7 s on 16 vCPUs (Intel Xeon).", "Together these used 9.7 vCPU-minutes.", "Of these, the runs added for a study of the band edges with spin–orbit coupling (methods run: r²SCAN, r²SCAN+SOC) used 4.3 vCPU-minutes.", "A calculation may also rest on runs that weren't added for it."]}}